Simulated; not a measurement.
{"material": "amorphous Si₅₅B₂₃Al₂₂ oxide", "nominal_atomic_percent": {"Al": 7.93, "B": 8.29, "O": 63.96, "Si": 19.82}, "how_its_cells_were_made": "The learned potential PET-MAD-S 1.6 cooled 6 melts of about 99 atoms (starting temperature 4300 to 4500 K) at 120 K/ps, with its pressure corrected to DFT's, to 45% of their starting temperature, and then to 300 K in a few ps. VASP, in r²SCAN+rVV10 without spin, then relaxed each glass's atoms and volume at 0 K. Springs kept the hot anions from pairing. So fast a quench leaves more disorder than a real glass has, and the composition may really crystallise or unmix.", "cell": "Number 4 of 6. One cell's values scatter about the glass's.", "atoms_in_the_cell": {"Al": 7, "B": 9, "O": 64, "Si": 20}, "structure": {"method": "A learned potential's quench, last relaxed in r²SCAN+rVV10 by our DFT code.", "cubic_cell_side_angstrom": 11.218, "positions_angstrom": {"Al": [[3.32, 2.31, 7.06], [1.68, 6.41, 8.12], [6.44, 8.02, 9.87], [10.88, 9.03, 6.99], [9.03, 7.09, 0.02], [5.99, 3.53, 8.14], [0.77, 0.08, 4.16]], "B": [[2.34, 9.07, 4.6], [1.74, 1.11, 1.79], [6.14, 3.17, 11.05], [6.74, 7.58, 5.84], [9.11, 7.27, 8.6], [9.32, 7.43, 5.55], [5.06, 10.41, 10.52], [5.05, 0.96, 6.86], [1.38, 2.74, 5.05]], "O": [[9.81, 4.05, 6.35], [6.49, 8.89, 6.09], [8.17, 7.41, 9.64], [9.43, 1.57, 6.74], [5.85, 7.12, 11.21], [7.35, 3.33, 0.36], [10.65, 7.27, 10.71], [7.83, 2.81, 5.1], [5.16, 0.54, 10.93], [9.9, 8.73, 5.41], [0.65, 5.25, 7.44], [6.67, 10.17, 1.9], [3.03, 9.58, 8.17], [9.39, 5.98, 8.19], [1.93, 0.5, 2.96], [5.06, 2.84, 0.88], [5.14, 2.35, 7.13], [11.02, 10.73, 6.98], [3.77, 9.9, 10.61], [0.84, 2.75, 10.36], [7.37, 1.24, 3.01], [4.83, 0.74, 2.35], [1.8, 6.6, 9.79], [1.28, 9.11, 10.19], [8.01, 7.12, 5.52], [1.47, 7.53, 1.08], [5.0, 4.91, 7.8], [3.94, 7.23, 1.88], [5.52, 5.22, 1.75], [3.34, 6.93, 7.42], [0.58, 1.53, 5.35], [3.76, 0.63, 6.63], [8.44, 9.02, 3.41], [10.36, 10.88, 3.83], [1.96, 5.91, 3.12], [2.78, 1.37, 0.89], [2.24, 8.52, 3.37], [0.5, 1.57, 1.45], [1.88, 0.33, 9.59], [6.45, 7.6, 2.51], [9.94, 3.3, 0.57], [9.68, 8.34, 8.02], [1.46, 9.98, 5.05], [1.18, 8.05, 7.23], [8.23, 10.73, 5.4], [3.28, 8.64, 5.53], [8.65, 5.6, 0.8], [2.39, 3.07, 5.83], [0.51, 1.87, 7.96], [10.29, 6.52, 5.78], [7.63, 3.38, 7.67], [1.07, 3.43, 3.91], [1.11, 4.12, 1.39], [6.16, 0.18, 6.87], [8.41, 3.69, 2.68], [3.4, 3.77, 2.7], [8.39, 8.44, 0.86], [2.86, 2.61, 8.68], [5.72, 3.21, 9.83], [6.12, 9.72, 10.11], [5.67, 7.48, 8.44], [5.73, 6.67, 6.0], [5.83, 10.73, 4.36], [5.88, 3.29, 3.45]], "Si": [[5.45, 6.83, 1.49], [1.87, 4.33, 2.8], [10.34, 5.41, 6.99], [2.77, 8.5, 7.04], [6.2, 0.11, 2.91], [2.47, 10.06, 9.66], [0.98, 7.6, 10.76], [6.67, 10.43, 5.7], [7.42, 2.77, 3.56], [8.61, 4.05, 1.1], [1.55, 1.88, 9.21], [5.01, 6.45, 7.45], [7.5, 8.79, 2.12], [8.62, 2.96, 6.51], [9.24, 9.95, 4.43], [4.94, 3.86, 2.29], [10.95, 1.09, 6.82], [2.41, 7.29, 2.35], [0.27, 2.95, 0.62], [4.38, 1.26, 0.91]]}}, "density": {"method": "The volume that VASP's r²SCAN+rVV10 gave after the learned potential's quench.", "known_error": "It was 4% from the measured density (root mean square) in 45 oxide glasses and dense films.", "g_per_cm3": 2.2}, "thermal_conductivity": {"method": "Calculated by the harmonic theory of Allen and Feldman, in r²SCAN+rVV10 without spin, by our plane-wave PAW DFT code. That relaxed the cell's atoms again at its volume, to 0.003 eV/Å, and found its force constants by perturbation theory, at 500 eV and Γ. They were interpolated to 4×4×4 wavevectors, with the long-ranged forces of the Born charges. A mode's diffusivity sums its couplings to the others by the heat flux, and we gave that sum's delta function a Gaussian's standard deviation of 1.6 meV, which is four spacings of the lower half of the modes. The modes have Bose–Einstein statistics, and the structure is frozen at every temperature. Anharmonicity, the long free paths of sound waves, any electrons' heat and a film's interfaces are left out.", "known_error": "It usually reads low, and it failed its check on films. For about 55 bulk oxide glasses at room temperature, it gave a median 0.8 of the measured value, and 0.65 to 1.1 for eight in ten. About a quarter of those were measured as diffusivities, which we multiplied by our own heat capacities. For 19 oxide and nitride films the median was 0.8 too, but that range was 0.5 to 1.6, and it predicted the changes between one laboratory's films no better than assuming none. In–Zn and In–Ga–Zn oxides read 0.45 to 0.75, and no oxide of Hf or Zr could be checked. Other temperatures are nearly unchecked, and the cold values can be much lower still, as Si₃N₄'s was at 100 K.", "at_300_k_w_per_m_k": 0.899, "along_x_y_and_z_at_300_k_w_per_m_k": [0.955, 0.898, 0.844], "by_temperature_w_per_m_k": {"100 K": 0.451, "150 K": 0.623, "200 K": 0.744, "250 K": 0.832, "300 K": 0.899, "400 K": 0.991, "500 K": 1.05, "600 K": 1.09}}, "dielectric_response": {"method": "Perturbation theory in r²SCAN+rVV10 by our DFT code, on a shifted 2×2×2 mesh, with the ions' part from the harmonic modes at Γ. One soft mode can dominate that part in a cell.", "known_error": "These weren't themselves checked against measurements. In 356 oxide cells both constants were a median 2% above those of a method in VASP, whose static constant erred by about 25% against measured oxides. That one was 1.6 to 1.8 times too high for five of nine films with much La or Zr, and only 0.4 to 0.6 of the four highest measured constants, those of Nb₂O₅, SrTa₂O₆, LaLuO₃ and a bismuth borate.", "electronic_dielectric_constant": 2.2, "static_dielectric_constant": 4.16, "mean_born_charges_e": {"Al": 2.71, "B": 2.18, "O": -1.62, "Si": 3.24}}, "run_times": ["r²SCAN+rVV10 relaxation, perturbation theory with a field and Allen–Feldman sums in our DFT code (100 atoms): 406 s on 16 vCPUs (AMD EPYC)."]}